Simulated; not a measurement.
{"formula": "Zn2PdCl6", "space_group": "C2/c", "property": "band gap", "method": {"name": "HSE06, without phonons or spin–orbit coupling, but for the values that name the coupling", "program": "dft", "known_error": "We have no test on such crystals, and in our tests on nine compounds of Pd, Pt or Ir without moments, none an oxide, fluoride or chloride, HSE06 missed the measured gap by 0.3 eV on average, either way."}, "notes": ["If this gap lies between the filled and the empty d levels of Pd, excitations within that shell can absorb light far below it.", "HSE06's band edges were sought on its k-mesh, at points where the ground state's bands lie at or near their edges, and where its own levels pointed to a narrower gap. So a place that symmetry doesn't fix is usually taken from those bands, and is only rough.", "Coordinates of k are in the reciprocal axes of the conventional cell."], "structure": {"cell": {"a": 14.368, "b": 10.018, "c": 6.855, "beta": 120.57}, "sites": [["Zn", "8f", 0.2293, 0.1017, 0.1867], ["Pd", "4e", 0, 0.673, 0.25], ["Cl", "8f", 0.0967, 0.3416, 0.5649], ["Cl", "8f", 0.1572, 0.3187, 0.097], ["Cl", "8f", 0.1453, 0.0302, 0.3798]], "relaxed_in": "r²SCAN+rVV10", "starting_structure": "a calculated one from the Alexandria database"}, "values": {"band_gap_eV": 3.17, "gap_type": "indirect", "valence_top_at": "zone-boundary point k = (1, 0, 0)", "conduction_bottom_at": "near k = (0.51, 0, −0.51)", "least_direct_gap_eV": 3.21, "least_direct_gap_at": "zone-boundary point k = (0.5, 0.5, −0.5)", "band_gap_with_spin_orbit_eV": 3.13}, "ground_state": {"method": "r²SCAN+rVV10", "program": "dft", "energy_above_hull_meV_per_atom": 50, "band_gap_eV": 1.81, "magnetic_order": "none"}, "notes_on_the_results": {"notes": ["The gap with spin–orbit coupling is HSE06's, less the 0.04 eV that the coupling takes from the gap in r²SCAN on this structure."]}, "run_times": {"this_property": ["HSE06 single point with band energies (18 atoms, 30 k-points, bands at 5 k-points): 43 s on 16 vCPUs (Intel Xeon).", "r²SCAN single point (18 atoms, 24 k-points): 6 s on 4 vCPUs (AMD EPYC).", "r²SCAN single point (18 atoms, 105 k-points): 10 s on 16 vCPUs (Intel Xeon).", "r²SCAN single point with band energies, 2 runs (18 atoms, 24 k-points): 9 s (bands at 36 k-points) and 28 s (bands at 72 k-points) on 16 vCPUs (Intel Xeon).", "r²SCAN single point with band energies (18 atoms, 24 k-points, bands at 17 k-points): 10 s on 4 vCPUs (AMD EPYC).", "r²SCAN+SOC single point with band energies (18 atoms, 24 k-points, with a search for the band edges over many further k-points): 25 s on 16 vCPUs (Intel Xeon).", "Together these used 32 vCPU-minutes.", "Of these, the runs added for a study of the band edges with spin–orbit coupling (methods run: r²SCAN, r²SCAN+SOC) used 20 vCPU-minutes.", "A calculation may also rest on runs that weren't added for it."]}}